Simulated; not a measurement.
{"formula": "InVF3", "space_group": "C2/m", "property": "electric field gradients and quadrupole couplings", "method": {"name": "r²SCAN+U+rVV10 (U = 1 eV on V)", "program": "dft", "known_error": "In our tests on 74 crystals, none a known magnet or with a U, 83 quadrupole couplings lay typically 10% from the measured ones, but small ones can be far off, and in four salts with nearly degenerate d orbitals Fe's Mössbauer splittings were mostly 1.6 to 3 times too large."}, "notes": ["The gradients are for atoms at rest. Vzz is the tensor's principal value of largest size. A coupling is the size of eQVzz/h, for the isotope's tabulated quadrupole moment Q (Stone, IAEA, INDC(NDS)-0833, 2021). A site's number counts its element's sites in the structure's order.", "Spin–orbit coupling is left out, which can move the gradients at and beside In. In our tests it moved some heavy elements' by next to nothing, and Bi's in Bi₂Se₃ by over half.", "The gradients are those of the magnetic state, whose order, uneven filling of the orbitals or slight distortion can give a site a gradient or an asymmetry that the structure's symmetry forbids. Where it makes a site's atoms differ, the largest is given. An NQR line leaves out the hyperfine field of that order, which would split it.", "The remaining notes are on the crystal's structure and ground state.", "In our tests on five chlorides and bromides, the gap in r²SCAN with a U was up to 1.5 eV too narrow. We have tested no fluoride, whose gap may be several eV too narrow.", "r²SCAN+U+rVV10 can choose the wrong magnetic order, or give one to a crystal that really has none."], "caution": "The crystal's structure or ground state is in some doubt; see the notes after the results.", "values": {"sites": {"In": {"Vzz_1e21_V_per_m2": -13.4, "asymmetry": 0.05, "Vzz_axis": "towards a neighbouring F", "isotope": "115In", "quadrupole_coupling_size_MHz": 250, "highest_NQR_line_MHz": 41.6}, "V": {"Vzz_1e21_V_per_m2": -2.36, "asymmetry": 0.02, "isotope": "51V", "quadrupole_coupling_size_MHz": 2.97, "highest_NQR_line_MHz": 0.636}, "F1": {"Vzz_1e21_V_per_m2": -6.88, "asymmetry": 0.68}, "F2": {"Vzz_1e21_V_per_m2": 6.5, "asymmetry": 0.43}, "F3": {"Vzz_1e21_V_per_m2": -1.79, "asymmetry": 0.68}}}, "structure": {"cell": {"a": 9.675, "b": 4.147, "c": 8.734, "beta": 108.85}, "sites": [["In", "4i", 0.1464, 0, 0.3537], ["V", "4i", 0.3696, 0, 0.0603], ["F", "4i", 0.1411, 0, 0.9527], ["F", "4i", 0.3408, 0, 0.2776], ["F", "4i", 0.4044, 0, 0.8349]], "relaxed_in": "r²SCAN+U+rVV10 (U = 1 eV on V)", "starting_structure": "a calculated one from the Alexandria database"}, "ground_state": {"method": "r²SCAN+U+rVV10", "program": "dft", "energy_above_hull_meV_per_atom": 100, "magnetic_order": "antiferromagnetic"}, "notes_on_the_results": {"notes": ["By Löwdin's projections, In's p orbital along the axis of Vzz holds 0.29 electrons, and the two across it 0.27 each on average. These counts move charge from anions to cations, so they compare only between sites with like neighbours, and to about 0.03 electron. In our tests an imbalance of under 0.2 electron followed the gradient poorly.", "The remaining notes are on the crystal's structure and ground state.", "The crystal's relaxation moved far from the starting structure.", "Another structure of this formula, one from Alexandria in space group Pm-3m, lies 40 meV per atom below the crystal."]}, "run_times": {"this_property": ["r²SCAN+U+rVV10 single point with electric field gradients (10 atoms, 240 k-points, spin-polarised): 29 s on 16 vCPUs (AMD EPYC).", "r²SCAN+U+rVV10 single point (10 atoms, 240 k-points, spin-polarised): 31 s on 16 vCPUs (AMD EPYC).", "Together these used 16 vCPU-minutes."]}}